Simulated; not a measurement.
{"formula": "BaIn4Sn2", "space_group": "Cmmm", "property": "electric field gradients and quadrupole couplings", "method": {"name": "r²SCAN", "program": "dft", "known_error": "In our tests on 74 crystals, 83 quadrupole couplings of various elements lay typically 10% from the measured ones, and within 25% four times in five, though small ones can be far off."}, "notes": ["The gradients are for atoms at rest. Vzz is the tensor's principal value of largest size. A coupling is the size of eQVzz/h, for the isotope's tabulated quadrupole moment Q (Stone, IAEA, INDC(NDS)-0833, 2021). A site's number counts its element's sites in the structure's order.", "Spin–orbit coupling is left out, which can move the gradients at and beside In and Sn. In our tests it moved some heavy elements' by next to nothing, and Bi's in Bi₂Se₃ by over half.", "The remaining notes are on the crystal's structure and ground state.", "r²SCAN puts grey tin, the reference for Sn, about 0.1 eV per atom too far below white tin, the metal (against the real difference in Mehl et al., arXiv:2010.07168). So a metal's formation energy can be about 0.1 eV too high for each Sn atom, as our fit to measured intermetallics also finds, with a wide scatter. That changes its energy above the hull only where elemental Sn is a competing phase."], "caution": "Some of these results are doubtful; see the notes after them.", "structure": {"cell": {"a": 5.254, "b": 16.924, "c": 4.821}, "sites": [["Ba", "2a", 0, 0, 0], ["In", "4i", 0, 0.3006, 0], ["In", "4j", 0, 0.1826, 0.5], ["Sn", "4j", 0, 0.4144, 0.5]], "relaxed_in": "r²SCAN", "starting_structure": "a calculated one from the Alexandria database"}, "values": {"sites": {"Ba": {"Vzz_1e21_V_per_m2": 3.81, "asymmetry": 0.63, "isotope": "137Ba", "quadrupole_coupling_size_MHz": 21.7, "highest_NQR_line_MHz": 11.6}, "In1": {"Vzz_1e21_V_per_m2": 4.84, "asymmetry": 0.48, "Vzz_axis": "along a", "isotope": "115In", "quadrupole_coupling_size_MHz": 90.3, "highest_NQR_line_MHz": 14.8}, "In2": {"Vzz_1e21_V_per_m2": -6.53, "asymmetry": 0.3, "Vzz_axis": "along b", "isotope": "115In", "quadrupole_coupling_size_MHz": 122, "highest_NQR_line_MHz": 20.2}, "Sn": {"Vzz_1e21_V_per_m2": 5.48, "asymmetry": 0.59}}}, "ground_state": {"method": "r²SCAN", "program": "dft", "energy_above_hull_meV_per_atom": 100, "magnetic_order": "none"}, "notes_on_the_results": {"notes": ["By Löwdin's projections, In1's p orbital along the axis of Vzz holds 0.58 electrons, and the two across it 0.64 each on average; In2's p orbital along the axis of Vzz holds 0.64 electrons, and the two across it 0.53 each on average. These counts move charge from anions to cations, so they compare only between sites with like neighbours, and to about 0.03 electron. In our tests an imbalance of under 0.2 electron followed the gradient poorly.", "At Ba and Sn, a coarser mesh of k-points may change the gradient by up to a quarter, or by 0.04 × 10²¹ V/m² where it is small.", "The remaining notes are on the crystal's structure and ground state.", "Another structure of this formula, one from Alexandria in space group P4_2/mnm, lies 15 meV per atom below the crystal."]}, "run_times": {"this_property": ["r²SCAN single point with electric field gradients, 2 runs (7 atoms): 10 s (880 k-points) and 21 s (1,872 k-points) on 16 vCPUs (AMD EPYC).", "r²SCAN single point (7 atoms, 400 k-points): 29 s on 4 vCPUs (AMD EPYC).", "Together these used 10 vCPU-minutes."]}}